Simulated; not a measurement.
{"formula": "TlBiSnBr6", "space_group": "P4_2nm", "property": "Mössbauer parameters", "of": {"nucleus": "119Sn"}, "method": {"name": "r²SCAN+rVV10", "program": "dft", "known_error": "In our tests its isomer shifts missed 27 measured ones by 0.12 mm/s on average, and its splittings were typically a quarter off, and too large for tin(II)."}, "notes": ["The parameters are for atoms at rest. Velocities are for the γ ray of 23.87 keV. The splitting has the sign of eQVzz, for the excited level's tabulated quadrupole moment Q of −132 mb (Stone, IAEA, INDC(NDS)-0833, 2021).", "The isomer shift is against CaSnO₃ or SnO₂, from the density at the nucleus by a straight line that is fitted to the measured shifts of 27 sites. How well it ranks similar crystals hasn't been tested.", "Spin–orbit coupling is left out, which can move the gradients at and beside Tl, Bi and Sn. In our tests it moved some heavy elements' by next to nothing, and Bi's in Bi₂Se₃ by over half.", "Where the asymmetry is near 1, the signs and Vzz's axis say little.", "The remaining notes are on the crystal's structure and ground state.", "Without spin–orbit coupling, the gap in r²SCAN+rVV10 of a compound of Pb, Bi or Po can be far wider than the real one, as it is in PbTe and Bi₂Te₃.", "With spin–orbit coupling a gap in r²SCAN+rVV10 is usually too narrow, so it needn't be nearer the real one than the gap without."], "values": {"sites": {"Sn": {"isomer_shift_mm_per_s": 4.11, "quadrupole_splitting_mm_per_s": 0.19, "Vzz_1e21_V_per_m2": -2.03, "asymmetry": 0.83, "Vzz_axis": "along c"}}}, "structure": {"cell": {"a": 7.208, "c": 13.065}, "sites": [["Tl", "2a", 0, 0, 0], ["Bi", "2a", 0, 0, 0.3335], ["Sn", "2a", 0, 0, 0.6715], ["Br", "4c", 0.184, 0.184, 0.5017], ["Br", "4c", 0.21, 0.21, 0.1861], ["Br", "4c", 0.2214, 0.2214, 0.8236]], "relaxed_in": "r²SCAN+rVV10", "starting_structure": "a calculated one from the Alexandria database"}, "ground_state": {"method": "r²SCAN+rVV10", "program": "dft", "energy_above_hull_meV_per_atom": 73, "magnetic_order": "none"}, "notes_on_the_results": {"notes": ["By Löwdin's projections, Sn's valence shell holds 1.93 s and 1.43 p electrons, of which the p orbital along the axis of Vzz holds 0.49 electrons, and the two across it 0.47 each on average. These counts move charge from anions to cations, so they compare only between sites with like neighbours, and to about 0.03 electron. In our tests an imbalance of under 0.2 electron followed the gradient poorly. In a few test crystals an s electron was worth about +3.6 mm/s of shift, and a p electron −0.4."]}, "run_times": {"this_property": ["r²SCAN+rVV10 single point with electric field gradients (18 atoms, 75 k-points): 14 s on 16 vCPUs (Intel Xeon).", "r²SCAN+rVV10 single point (18 atoms, 75 k-points): 30 s on 16 vCPUs (Intel Xeon).", "Together these used 12 vCPU-minutes."]}}